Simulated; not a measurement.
{"formula": "Bi2S6O21", "space_group": "P-1", "property": "Seebeck coefficient against doping and temperature", "of": {"carriers": "holes"}, "method": {"name": "Boltzmann equation at a constant relaxation time, on r²SCAN's bands with spin–orbit coupling", "program": "The DFT code and BoltzTraP2 26.3.1", "known_error": "In our only tests with gaps over 1 eV in r²SCAN, on three oxides and TiCoSb, whose gaps reach 2.2 eV, it fell short of all 14 measured coefficients, typically by a third. Our checks add no k-points between the lines that a note describes, so a value can occasionally be off by several times what they show, above all where many bands cross near an edge, as in a supercell."}, "notes": ["Each mass is that of one parabolic band with as many holes and the same conductivity or Seebeck coefficient.", "The values without an axis are for grains of all orientations side by side. In so low a symmetry the axes are the conductivity's principal ones, which are found anew at each doping and temperature.", "While one sign of carrier conducts, the coefficient depends on how the relaxation time changes with energy, and not on its length. The second set of values has scattering in proportion to the density of states, which in doped crystals missed measurements by more, nearly always falling short, and sometimes had the wrong sign.", "The highest power factor is sought among the dopings of 10¹⁷ to 10²¹ per cm³ that give the coefficient the carriers' own sign, and leave the Fermi level within 0.5 eV of the gap.", "Doping only moves the Fermi level in the static crystal's bands, which is crude at 10²¹ per cm³. Phonon drag and polarons are left out, and whether the crystal can be so doped or so heated isn't calculated.", "The remaining notes are on the crystal's structure and ground state.", "With spin–orbit coupling a gap in r²SCAN is usually too narrow, so it needn't be nearer the real one than the gap without."], "caution": "Some of these results are doubtful; see the notes after them.", "structure": {"cell": {"a": 6.623, "b": 10.239, "c": 11.66, "alpha": 90.78, "beta": 96.42, "gamma": 94.46}, "sites": [["Bi", "2i", 0.0821, 0.0927, 0.2639], ["Bi", "2i", 0.3326, 0.4138, 0.7196], ["S", "2i", 0.0812, 0.8112, 0.4512], ["S", "2i", 0.1413, 0.445, 0.2375], ["S", "2i", 0.172, 0.1672, 0.9297], ["S", "2i", 0.2023, 0.6686, 0.9063], ["S", "2i", 0.4268, 0.0694, 0.7733], ["S", "2i", 0.4586, 0.7022, 0.5398], ["O", "2i", 0.0028, 0.9106, 0.1304], ["O", "2i", 0.0054, 0.5087, 0.6904], ["O", "2i", 0.0236, 0.422, 0.1108], ["O", "2i", 0.0314, 0.8035, 0.569], ["O", "2i", 0.0747, 0.2476, 0.6344], ["O", "2i", 0.16, 0.9409, 0.42], ["O", "2i", 0.1761, 0.7761, 0.8259], ["O", "2i", 0.1834, 0.1666, 0.0529], ["O", "2i", 0.206, 0.2969, 0.8826], ["O", "2i", 0.2148, 0.3203, 0.2734], ["O", "2i", 0.2256, 0.703, 0.0254], ["O", "2i", 0.2433, 0.0081, 0.707], ["O", "2i", 0.2609, 0.7162, 0.442], ["O", "2i", 0.306, 0.5423, 0.2217], ["O", "2i", 0.3455, 0.5789, 0.8708], ["O", "2i", 0.3702, 0.0881, 0.9049], ["O", "2i", 0.3736, 0.6258, 0.6294], ["O", "2i", 0.4087, 0.0141, 0.2096], ["O", "2i", 0.4178, 0.3733, 0.5282], ["O", "2i", 0.4577, 0.1683, 0.426], ["O", "2i", 0.4846, 0.1992, 0.7338]], "relaxed_in": "r²SCAN", "starting_structure": "a calculated one from the Materials Project"}, "values": {"net_doping_per_cm3": [1e+18, 1e+19, 1e+20, 1e+21], "seebeck_coefficient_microvolt_per_K": {"300 K": [727, 528, 330, 143], "600 K": [811, 612, 414, 222], "900 K": [849, 650, 452, 255]}, "seebeck_coefficient_with_scattering_by_density_of_states_microvolt_per_K": {"300 K": [719, 520, 323, 142], "600 K": [818, 620, 423, 232], "900 K": [864, 666, 468, 272]}, "seebeck_coefficient_by_axis_microvolt_per_K": {"best conducting": {"300 K": [735, 537, 339, 154], "600 K": [null, null, null, null], "900 K": [null, null, null, null]}, "second": {"300 K": [709, 511, 312, 123], "600 K": [795, 597, 399, 207], "900 K": [836, 638, 439, 243]}, "third": {"300 K": [741, 542, 344, 150], "600 K": [819, 620, 422, null], "900 K": [null, null, null, null]}}, "conductivity_over_relaxation_time_1e18_per_ohm_m_s": {"300 K": [0.00053, 0.0053, 0.051, 0.4], "600 K": [null, null, null, null], "900 K": [null, null, null, null]}, "conductivity_over_relaxation_time_by_axis_1e18_per_ohm_m_s": {"best conducting": {"300 K": [0.00082, 0.0082, 0.08, 0.65], "600 K": [null, null, null, null], "900 K": [null, null, null, null]}, "second": {"300 K": [0.00056, 0.0056, 0.054, 0.38], "600 K": [0.00034, 0.0034, 0.033, 0.3], "900 K": [0.00027, 0.0027, 0.026, 0.25]}, "third": {"300 K": [0.0002, 0.002, 0.02, 0.16], "600 K": [0.00015, 0.0015, 0.015, null], "900 K": [null, null, null, null]}}, "fermi_level_below_the_valence_band_top_eV": {"300 K": [-0.18, -0.12, -0.06, 0.01], "600 K": [-0.4, -0.28, -0.16, -0.04], "900 K": [-0.64, -0.46, -0.28, -0.09]}, "conductivity_mass_in_electron_masses": {"300 K": [53, 54, 55, 71], "600 K": [null, null, null, null], "900 K": [null, null, null, null]}, "seebeck_mass_in_electron_masses": {"300 K": [6.1, 6.1, 6.0, 5.7], "600 K": [5.8, 5.8, 5.8, 5.8], "900 K": [5.2, 5.2, 5.2, 5.1]}, "highest_power_factor_over_relaxation_time_1e10_W_per_m_K2_s": {"300 K": 0.87, "600 K": null, "900 K": null}, "doping_at_that_power_factor_per_cm3": {"300 K": 5e+20, "600 K": null, "900 K": null}, "seebeck_coefficient_at_that_power_factor_microvolt_per_K": {"300 K": 189, "600 K": null, "900 K": null}, "gap_of_these_bands_eV": 3.76}, "ground_state": {"method": "r²SCAN", "program": "dft", "energy_above_hull_meV_per_atom": 0, "magnetic_order": "none"}, "notes_on_the_results": {"notes": ["The holes are so heavy that they may hop rather than move in bands, which the calculation assumes.", "The bands have a gap of 3.76 eV, against a gap of 4.92 eV without spin–orbit coupling.", "Within 0.3 eV of their top, the valence bands have maxima at the zone-boundary point k = (0.5, 0, −0.5) (one valley), at the zone-boundary point k = (0.5, 0, 0) (one valley, 0.07 eV lower), at the zone-boundary point k = (0.5, −0.5, 0) (one valley, 0.10 eV lower), at the zone-boundary point k = (0, 0.5, −0.5) (one valley, 0.15 eV lower) and further off at other points. Here k is in the reciprocal axes of the conventional cell. Valleys with a barrier of under 15 meV between them count as one. Where two bands cross, the interpolation can make the crossing look like a valley.", "The sums count the calculated bands' states within 1.2 eV of the band edges, with BoltzTraP2's limit on the Fermi function's argument (fd._FD_XMAX) set to 60. For the second set, our script finds the mean squared velocity at each energy in bins of 0.005 meV, on up to eight randomly shifted k-meshes.", "BoltzTraP2 interpolated the bands from 158 k-points that symmetry leaves distinct, and misses further points near the edges by about 2 meV. The crystal's lattice planes lie up to 11.6 Å apart, so each k-point near a band edge was put on a line of 12 across the zone, at right angles to those planes. As a check, the sums were repeated with lines of half as many, and with a Fourier series that is smoother from one line to the next, each time with other random shifts. That changes the given tables of Seebeck coefficients and conductivities by 5% or less, with a coefficient's size taken as at least 86 μV/K and at most 500. Any that it changes by over 5%, or doesn't give, is null, as is an axis's coefficient wherever its conductivity is. So is any mass or power factor that rests on one, or itself changes by over 10%, or whose best doping isn't settled.", "The remaining notes are on the crystal's structure and ground state.", "The ground state's band edges weren't searched for again with spin–orbit coupling, so its gap with that may be too wide.", "Without spin–orbit coupling, a wide gap in r²SCAN of an oxide of Bi is typically within about 10% of the measured edge of absorption."]}, "run_times": {"this_property": ["r²SCAN+SOC single point with band energies, 2 runs (58 atoms, 16 k-points): 3.4 min (bands at 43 k-points) and 3.8 min (bands at 31 k-points) on 16 vCPUs (Intel Xeon).", "r²SCAN+SOC single point with band energies, 2 runs (58 atoms, 16 k-points, bands at 63 k-points): 3.4 to 4.0 min each on 16 vCPUs (Intel Xeon).", "BoltzTraP2, band interpolation and Boltzmann transport, 3 runs (58 atoms, 28 bands): from 10 s (80 irreducible k-points) to 14 s (158 irreducible k-points) on 4 vCPUs (AMD EPYC), summing to 37 s.", "BoltzTraP2, band interpolation and search for valleys (58 atoms, 28 bands, 38 irreducible k-points): 3 s on 4 vCPUs (AMD EPYC).", "Together these used 3.9 vCPU-hours."]}}